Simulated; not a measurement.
{"material": "amorphous Zr₀.₆La₀.₄O₁.₈ on Ga₂AsSb", "family": "amorphous insulators on silicon, germanium and other cubic channels", "design": {"channel": "Ga2AsSb", "host": "Zr", "guest": "La", "share": 0.4, "nitrogen": 0}, "what": "one periodic stack of amorphous Zr₀.₆La₀.₄O₁.₈ and Ga₂AsSb(001), with two interfaces", "formula": "Ga48La20Zr30As20O102Sb20", "method": "A stack is periodic, with two abrupt interfaces on Ga₂AsSb(001), and has no native oxide, interlayer, hydrogen or fixed charge. Both of the channel's faces end in Ga. The insulator has just enough extra anions to take the electrons of the faces' cut bonds. The channel is an unstrained, ordered cell of eight atoms, and not a random alloy. The insulator was melted and quenched between the faces by the learned potential PET-MAD, with every mass set to 25 u, under restraints that keep the channel whole, its back bonds free of anions, the anions apart and the film unpolarised. Then r²SCAN relaxed it for up to about eight steps at one k-point, with the channel's inner planes held, and lined up the two sides by the potentials at their atoms. The insulator's edges are medians over 6 cells of the glass alone, which PET-MAD quenched and r²SCAN relaxed. They are from PBE0 with 1/ε∞ of exact exchange, in one snapshot of PET-MAD's zero-point and 300 K vibrations. The channel's edges are HSE06's at r²SCAN's lattice, with the valence edge raised as spin–orbit coupling raises r²SCAN's. The code is our DFT code, but for the channel's lattice and spin–orbit shift and the glass's ε∞, which are VASP's.", "check_against_measurements": {"summary": "This method failed its check, against internal photoemission from one group on 12 channels and photoemission from seven groups on silicon. Between channels, a change in the insulator's conduction edge over the channel's valence edge was 0.68 eV off (root mean square), where 0.5 was allowed and predicting no change gives 0.70. A change of insulator was 0.69 eV off for electrons, against 0.64, and 0.87 for holes, against 0.92. Without silica, both were about twice as far off as predicting no change. Against internal photoemission, the conduction edges of insulators other than silica lay 0.5 eV too low on silicon, on average, and 0.5 eV too high on germanium. Barriers for holes were 0.7 eV too high on average, and Al₂O₃'s and HfO₂'s on silicon 0.9 to 2.3 eV too high. Nine of the alloy channels weren't compared, SiGe among them. The channel's gap, which the barrier for electrons subtracts, is unchecked, as are the density, the permittivity and the bonds.", "properties": {}}, "caveats": ["The potential feels no long-range field, and it sets where the ions near the interface end up, and so the interface's dipole. Melting eight pairs again in r²SCAN moved their mean barriers by up to 0.7 eV, and the standard errors leave that out.", "A stack has a gap if r²SCAN gives it over 0.3 eV at its one k-point. The others are averaged in, and the mean is unsound if they are the majority.", "By our own rule, a cell is partly crystallised if its cations' strongest Bragg peak is over half a perfect crystal's. Glassy ones have 0.15 to 0.4 of it, and some lie between.", "The hybrid's gaps of these glasses can miss those of real films by about 2 eV either way. Silica's is 9.9 eV against a measured 8.9 (Afanas'ev and Stesmans, 2000)."], "this_stack": {"electron_barrier_ev": 2.089, "hole_barrier_ev": 3.038, "r2scan_gap_at_one_k_point_ev": 1.377}, "mean_of_all_stacks": {"electron_barrier_ev": 2.282, "hole_barrier_ev": 2.845, "percent_with_a_gap": 90.0}, "partly_crystallised": false, "strongest_bragg_peak_of_the_cations": 0.193, "mean_atom_of_the_channel_faces": {"bonds_to_insulator_anions": 2.062, "bonds_to_insulator_cations": 0.0, "bonds_along_the_face": 0.0, "share_with_under_four_bonds": 0.0}, "largest_force_left_ev_angstrom": 0.083, "quench_ps": 13.8, "structure_from_learned_potential": {"lattice_angstrom": [[11.814, 0.0, 0.0], [0.0, 11.814, 0.0], [0.0, 0.0, 33.498]], "sites_fractional": [["Ga", 0.987, 0.9828, 0.4469], ["Ga", 0.2691, 0.2845, 0.4386], ["Ga", 0.957, 0.478, 0.4426], ["Ga", 0.2817, 0.7896, 0.4438], ["Ga", 0.5119, 0.9821, 0.4389], ["Ga", 0.7162, 0.2214, 0.428], ["Ga", 0.4944, 0.4712, 0.4439], ["Ga", 0.7786, 0.7791, 0.4438], ["As", 0.1158, 0.3798, 0.3986], ["Sb", 0.3739, 0.1231, 0.399], ["As", 0.126, 0.8762, 0.4015], ["Sb", 0.3848, 0.6299, 0.4006], ["As", 0.6174, 0.3737, 0.394], ["Sb", 0.8842, 0.1183, 0.3956], ["As", 0.6325, 0.8672, 0.3966], ["Sb", 0.8727, 0.6304, 0.3959], ["Ga", 0.0121, 0.2509, 0.3526], ["Ga", 0.2371, 0.002, 0.3547], ["Ga", 0.0155, 0.7526, 0.3537], ["Ga", 0.2408, 0.5063, 0.3552], ["Ga", 0.5028, 0.2446, 0.352], ["Ga", 0.742, 0.9997, 0.3525], ["Ga", 0.5115, 0.7471, 0.3527], ["Ga", 0.7376, 0.5014, 0.3524], ["As", 0.125, 0.125, 0.3086], ["Sb", 0.375, 0.375, 0.3086], ["As", 0.125, 0.625, 0.3086], ["Sb", 0.375, 0.875, 0.3086], ["As", 0.625, 0.125, 0.3086], ["Sb", 0.875, 0.375, 0.3086], ["As", 0.625, 0.625, 0.3086], ["Sb", 0.875, 0.875, 0.3086], ["Ga", 0.0087, 0.0, 0.2645], ["Ga", 0.2413, 0.25, 0.2645], ["Ga", 0.0087, 0.5, 0.2645], ["Ga", 0.2413, 0.75, 0.2645], ["Ga", 0.5087, 0.0, 0.2645], ["Ga", 0.7413, 0.25, 0.2645], ["Ga", 0.5087, 0.5, 0.2645], ["Ga", 0.7413, 0.75, 0.2645], ["As", 0.125, 0.375, 0.2204], ["Sb", 0.375, 0.125, 0.2204], ["As", 0.125, 0.875, 0.2204], ["Sb", 0.375, 0.625, 0.2204], ["As", 0.625, 0.375, 0.2204], ["Sb", 0.875, 0.125, 0.2204], ["As", 0.625, 0.875, 0.2204], ["Sb", 0.875, 0.625, 0.2204], ["Ga", 0.0087, 0.25, 0.1763], ["Ga", 0.2413, 0.0, 0.1763], ["Ga", 0.0087, 0.75, 0.1763], ["Ga", 0.2413, 0.5, 0.1763], ["Ga", 0.5087, 0.25, 0.1763], ["Ga", 0.7413, 0.0, 0.1763], ["Ga", 0.5087, 0.75, 0.1763], ["Ga", 0.7413, 0.5, 0.1763], ["As", 0.125, 0.125, 0.1322], ["Sb", 0.375, 0.375, 0.1322], ["As", 0.125, 0.625, 0.1322], ["Sb", 0.375, 0.875, 0.1322], ["As", 0.625, 0.125, 0.1322], ["Sb", 0.875, 0.375, 0.1322], ["As", 0.625, 0.625, 0.1322], ["Sb", 0.875, 0.875, 0.1322], ["Ga", 0.0042, 0.0075, 0.0873], ["Ga", 0.2443, 0.2421, 0.0872], ["Ga", 0.0105, 0.5012, 0.0901], ["Ga", 0.2467, 0.74, 0.0888], ["Ga", 0.5073, 0.0061, 0.0864], ["Ga", 0.744, 0.2417, 0.0862], ["Ga", 0.5116, 0.5007, 0.0887], ["Ga", 0.7338, 0.7531, 0.0883], ["As", 0.1247, 0.3746, 0.0483], ["Sb", 0.3742, 0.1222, 0.0365], ["As", 0.1285, 0.8715, 0.0496], ["Sb", 0.3829, 0.6225, 0.0411], ["As", 0.6159, 0.3664, 0.0463], ["Sb", 0.8787, 0.1249, 0.0353], ["As", 0.624, 0.8822, 0.0425], ["Sb", 0.8698, 0.6229, 0.0477], ["Ga", 0.9986, 0.2908, 0.9974], ["Ga", 0.2653, 0.9491, 0.0016], ["Ga", 0.9896, 0.7771, 0.0086], ["Ga", 0.2616, 0.468, 0.0046], ["Ga", 0.4814, 0.2812, 0.993], ["Ga", 0.7648, 0.9674, 0.9924], ["Ga", 0.4935, 0.7765, 0.9982], ["Ga", 0.7616, 0.4625, 0.0074], ["Zr", 0.2292, 0.3528, 0.9218], ["La", 0.5419, 0.0938, 0.7859], ["O", 0.8683, 0.8931, 0.468], ["O", 0.3279, 0.4105, 0.7175], ["O", 0.9514, 0.7362, 0.6405], ["O", 0.4749, 0.5513, 0.8448], ["O", 0.8143, 0.3193, 0.5546], ["Zr", 0.8034, 0.0432, 0.8936], ["O", 0.9549, 0.5147, 0.5708], ["O", 0.0414, 0.0519, 0.491], ["O", 0.7127, 0.9404, 0.8548], ["O", 0.7969, 0.5305, 0.7253], ["Zr", 0.1344, 0.0359, 0.6836], ["O", 0.1021, 0.2677, 0.9555], ["O", 0.5401, 0.0358, 0.5671], ["La", 0.0978, 0.5975, 0.6128], ["La", 0.3697, 0.742, 0.6434], ["O", 0.0008, 0.6683, 0.7229], ["O", 0.7635, 0.1976, 0.8669], ["Zr", 0.8311, 0.429, 0.6019], ["Zr", 0.6243, 0.8641, 0.7035], ["La", 0.5838, 0.6745, 0.5319], ["O", 0.8979, 0.7018, 0.8296], ["O", 0.9511, 0.4884, 0.6531], ["O", 0.5664, 0.7421, 0.7413], ["Zr", 0.7067, 0.3848, 0.5131], ["La", 0.9295, 0.1487, 0.5718], ["O", 0.5758, 0.2084, 0.7219], ["O", 0.7585, 0.719, 0.4966], ["O", 0.6822, 0.6698, 0.8899], ["O", 0.7342, 0.7293, 0.6924], ["La", 0.075, 0.0877, 0.9226], ["Zr", 0.409, 0.961, 0.525], ["La", 0.4682, 0.2219, 0.5879], ["O", 0.2566, 0.5677, 0.6577], ["O", 0.7499, 0.2423, 0.4817], ["O", 0.9112, 0.2872, 0.623], ["O", 0.1501, 0.358, 0.6393], ["Zr", 0.4888, 0.3534, 0.8467], ["O", 0.4033, 0.8034, 0.5521], ["La", 0.3304, 0.8653, 0.7626], ["O", 0.8717, 0.8546, 0.9843], ["O", 0.299, 0.0176, 0.6717], ["O", 0.693, 0.6409, 0.805], ["O", 0.6588, 0.3474, 0.6192], ["La", 0.5687, 0.8517, 0.8929], ["Zr", 0.7663, 0.2766, 0.8145], ["O", 0.9806, 0.9328, 0.6964], ["O", 0.6948, 0.8312, 0.5672], ["O", 0.0845, 0.1855, 0.7052], ["O", 0.1112, 0.1797, 0.5625], ["O", 0.285, 0.7629, 0.7053], ["O", 0.4904, 0.973, 0.7264], ["Zr", 0.6355, 0.9462, 0.6063], ["La", 0.8725, 0.0978, 0.7414], ["O", 0.3685, 0.4065, 0.889], ["O", 0.5225, 0.6274, 0.591], ["Zr", 0.5173, 0.6577, 0.8007], ["Zr", 0.0122, 0.3232, 0.6713], ["O", 0.03, 0.5455, 0.4859], ["O", 0.7126, 0.9656, 0.9389], ["O", 0.2441, 0.702, 0.4879], ["La", 0.2128, 0.4972, 0.4988], ["O", 0.831, 0.4392, 0.827], ["O", 0.6114, 0.1149, 0.4469], ["O", 0.5141, 0.6108, 0.6721], ["O", 0.9538, 0.7411, 0.5373], ["O", 0.1544, 0.4793, 0.7889], ["O", 0.3973, 0.7247, 0.9001], ["O", 0.1834, 0.503, 0.9578], ["O", 0.3553, 0.0244, 0.8084], ["O", 0.0678, 0.4087, 0.7206], ["O", 0.2294, 0.1951, 0.8902], ["O", 0.7262, 0.9471, 0.7381], ["Zr", 0.0707, 0.5889, 0.9212], ["La", 0.7907, 0.6871, 0.9506], ["Zr", 0.8374, 0.8678, 0.5311], ["O", 0.588, 0.4106, 0.6934], ["Zr", 0.0394, 0.8332, 0.7437], ["O", 0.1831, 0.951, 0.9546], ["O", 0.9224, 0.9355, 0.5776], ["O", 0.018, 0.6912, 0.9639], ["O", 0.8312, 0.4631, 0.4783], ["La", 0.7455, 0.3159, 0.9274], ["O", 0.5603, 0.9638, 0.4942], ["O", 0.3758, 0.3709, 0.7983], ["O", 0.1445, 0.7741, 0.7865], ["O", 0.5959, 0.3075, 0.796], ["O", 0.3532, 0.3661, 0.9739], ["O", 0.2033, 0.7703, 0.6049], ["O", 0.1571, 0.7099, 0.891], ["Zr", 0.2829, 0.8415, 0.9158], ["Zr", 0.3064, 0.398, 0.6558], ["O", 0.2305, 0.936, 0.5284], ["O", 0.7762, 0.0411, 0.5347], ["O", 0.8847, 0.1461, 0.9325], ["O", 0.0378, 0.0398, 0.6338], ["O", 0.5349, 0.8185, 0.8198], ["O", 0.5722, 0.4967, 0.4914], ["O", 0.3756, 0.1966, 0.7412], ["La", 0.7484, 0.8346, 0.7987], ["O", 0.541, 0.8706, 0.6467], ["La", 0.9481, 0.4825, 0.77], ["O", 0.7373, 0.1235, 0.7886], ["O", 0.9043, 0.5781, 0.9034], ["O", 0.1955, 0.2658, 0.4865], ["Zr", 0.3343, 0.074, 0.864], ["O", 0.6261, 0.4111, 0.878], ["O", 0.4057, 0.9633, 0.9013], ["O", 0.6967, 0.5101, 0.959], ["O", 0.3703, 0.2358, 0.6546], ["O", 0.7415, 0.5487, 0.6404], ["O", 0.3563, 0.1212, 0.5326], ["O", 0.3597, 0.4031, 0.4581], ["O", 0.583, 0.7305, 0.9565], ["O", 0.9073, 0.2748, 0.7794], ["O", 0.2085, 0.5926, 0.5558], ["La", 0.2703, 0.5495, 0.8393], ["Zr", 0.9269, 0.906, 0.6365], ["Zr", 0.8706, 0.626, 0.6791], ["Zr", 0.7919, 0.5883, 0.8521], ["O", 0.161, 0.9582, 0.7382], ["Zr", 0.1809, 0.1182, 0.517], ["Zr", 0.6462, 0.115, 0.5085], ["O", 0.9389, 0.9064, 0.7827], ["O", 0.1382, 0.4547, 0.8854], ["O", 0.5353, 0.5185, 0.7591], ["O", 0.3642, 0.8455, 0.9759], ["Zr", 0.2358, 0.7705, 0.5457], ["La", 0.0475, 0.8343, 0.8447], ["O", 0.3783, 0.9024, 0.4641], ["Zr", 0.4321, 0.1113, 0.6901], ["Zr", 0.5712, 0.5091, 0.6277], ["O", 0.5827, 0.2646, 0.9537], ["O", 0.2011, 0.9472, 0.8737], ["Zr", 0.8916, 0.5908, 0.5218], ["O", 0.3479, 0.6628, 0.7845], ["O", 0.8238, 0.2386, 0.6942], ["O", 0.7363, 0.5296, 0.5513], ["Zr", 0.6692, 0.261, 0.6733], ["O", 0.7655, 0.9571, 0.6455], ["O", 0.4685, 0.1828, 0.8523], ["O", 0.4262, 0.417, 0.6135], ["La", 0.204, 0.2999, 0.7603], ["Zr", 0.4853, 0.3542, 0.7457], ["O", 0.5859, 0.2602, 0.5339], ["La", 0.5238, 0.5568, 0.9174], ["O", 0.5757, 0.1254, 0.6472], ["Zr", 0.6317, 0.5853, 0.7158], ["La", 0.2202, 0.5956, 0.7299], ["O", 0.8756, 0.3771, 0.9818], ["O", 0.9524, 0.9767, 0.8803]]}, "structure_after_r2scan": {"lattice_angstrom": [[11.814, 0.0, 0.0], [0.0, 11.814, 0.0], [0.0, 0.0, 33.498]], "sites_fractional": [["Ga", 0.9883, 0.9879, 0.4498], ["Ga", 0.2709, 0.289, 0.4396], ["Ga", 0.9622, 0.4907, 0.4427], ["Ga", 0.2872, 0.798, 0.4444], ["Ga", 0.5145, 0.9886, 0.4379], ["Ga", 0.7181, 0.2292, 0.4248], ["Ga", 0.4965, 0.4751, 0.4434], ["Ga", 0.7812, 0.7822, 0.4425], ["As", 0.1174, 0.3843, 0.3994], ["Sb", 0.3727, 0.1274, 0.3994], ["As", 0.1276, 0.8813, 0.4028], ["Sb", 0.3881, 0.6365, 0.4011], ["As", 0.6155, 0.3785, 0.3921], ["Sb", 0.8875, 0.1208, 0.3965], ["As", 0.635, 0.8714, 0.3962], ["Sb", 0.8727, 0.6335, 0.3947], ["Ga", 0.0141, 0.2528, 0.3529], ["Ga", 0.2378, 0.0038, 0.3549], ["Ga", 0.0182, 0.7556, 0.3539], ["Ga", 0.2433, 0.5096, 0.3558], ["Ga", 0.5026, 0.2448, 0.3515], ["Ga", 0.7455, 0.0023, 0.3526], ["Ga", 0.5149, 0.7501, 0.3523], ["Ga", 0.739, 0.5035, 0.3517], ["As", 0.125, 0.125, 0.3086], ["Sb", 0.375, 0.375, 0.3086], ["As", 0.125, 0.625, 0.3086], ["Sb", 0.375, 0.875, 0.3086], ["As", 0.625, 0.125, 0.3086], ["Sb", 0.875, 0.375, 0.3086], ["As", 0.625, 0.625, 0.3086], ["Sb", 0.875, 0.875, 0.3086], ["Ga", 0.0087, 0.0, 0.2645], ["Ga", 0.2413, 0.25, 0.2645], ["Ga", 0.0087, 0.5, 0.2645], ["Ga", 0.2413, 0.75, 0.2645], ["Ga", 0.5087, 0.0, 0.2645], ["Ga", 0.7413, 0.25, 0.2645], ["Ga", 0.5087, 0.5, 0.2645], ["Ga", 0.7413, 0.75, 0.2645], ["As", 0.125, 0.375, 0.2204], ["Sb", 0.375, 0.125, 0.2204], ["As", 0.125, 0.875, 0.2204], ["Sb", 0.375, 0.625, 0.2204], ["As", 0.625, 0.375, 0.2204], ["Sb", 0.875, 0.125, 0.2204], ["As", 0.625, 0.875, 0.2204], ["Sb", 0.875, 0.625, 0.2204], ["Ga", 0.0087, 0.25, 0.1763], ["Ga", 0.2413, 0.0, 0.1763], ["Ga", 0.0087, 0.75, 0.1763], ["Ga", 0.2413, 0.5, 0.1763], ["Ga", 0.5087, 0.25, 0.1763], ["Ga", 0.7413, 0.0, 0.1763], ["Ga", 0.5087, 0.75, 0.1763], ["Ga", 0.7413, 0.5, 0.1763], ["As", 0.125, 0.125, 0.1322], ["Sb", 0.375, 0.375, 0.1322], ["As", 0.125, 0.625, 0.1322], ["Sb", 0.375, 0.875, 0.1322], ["As", 0.625, 0.125, 0.1322], ["Sb", 0.875, 0.375, 0.1322], ["As", 0.625, 0.625, 0.1322], ["Sb", 0.875, 0.875, 0.1322], ["Ga", 0.0055, 0.0059, 0.0871], ["Ga", 0.2454, 0.24, 0.087], ["Ga", 0.0124, 0.4993, 0.0901], ["Ga", 0.2474, 0.7389, 0.0888], ["Ga", 0.5079, 0.0059, 0.086], ["Ga", 0.7455, 0.2394, 0.0862], ["Ga", 0.5125, 0.4998, 0.0887], ["Ga", 0.735, 0.7517, 0.0881], ["As", 0.1259, 0.3719, 0.048], ["Sb", 0.3737, 0.1196, 0.0355], ["As", 0.1287, 0.8686, 0.0493], ["Sb", 0.3833, 0.6201, 0.0407], ["As", 0.6166, 0.3639, 0.0466], ["Sb", 0.8803, 0.1227, 0.0349], ["As", 0.6255, 0.8813, 0.0424], ["Sb", 0.8713, 0.6202, 0.0477], ["Ga", 0.0005, 0.2871, 0.9968], ["Ga", 0.2666, 0.9436, 0.0014], ["Ga", 0.9913, 0.773, 0.0078], ["Ga", 0.2631, 0.4645, 0.0042], ["Ga", 0.4842, 0.279, 0.9928], ["Ga", 0.7677, 0.9636, 0.9918], ["Ga", 0.4962, 0.7732, 0.9981], ["Ga", 0.7634, 0.4596, 0.008], ["Zr", 0.2336, 0.3486, 0.9214], ["La", 0.5531, 0.0862, 0.7852], ["O", 0.8742, 0.8896, 0.4673], ["O", 0.3437, 0.4062, 0.7156], ["O", 0.9604, 0.7333, 0.64], ["O", 0.4796, 0.5447, 0.8442], ["O", 0.8294, 0.323, 0.5515], ["Zr", 0.8071, 0.0411, 0.8935], ["O", 0.9664, 0.5226, 0.569], ["O", 0.0473, 0.0535, 0.4946], ["O", 0.7098, 0.9447, 0.8549], ["O", 0.8119, 0.5205, 0.7241], ["Zr", 0.1472, 0.023, 0.6778], ["O", 0.1048, 0.2641, 0.9553], ["O", 0.5637, 0.0423, 0.5654], ["La", 0.114, 0.5953, 0.6129], ["La", 0.3912, 0.7378, 0.6421], ["O", 0.017, 0.6626, 0.7208], ["O", 0.7756, 0.1986, 0.8672], ["Zr", 0.8475, 0.4276, 0.6001], ["Zr", 0.6412, 0.8615, 0.7022], ["La", 0.5842, 0.6727, 0.5324], ["O", 0.8997, 0.7057, 0.8335], ["O", 0.9654, 0.4817, 0.6512], ["O", 0.5796, 0.7383, 0.7425], ["Zr", 0.7145, 0.3929, 0.5114], ["La", 0.9342, 0.1519, 0.5643], ["O", 0.592, 0.2031, 0.7205], ["O", 0.7565, 0.7266, 0.4958], ["O", 0.6849, 0.6659, 0.8888], ["O", 0.7518, 0.7218, 0.6957], ["La", 0.0788, 0.0831, 0.9226], ["Zr", 0.4267, 0.9646, 0.526], ["La", 0.4874, 0.223, 0.5877], ["O", 0.2734, 0.5638, 0.6564], ["O", 0.7531, 0.255, 0.4778], ["O", 0.9275, 0.2818, 0.6193], ["O", 0.1671, 0.3582, 0.6361], ["Zr", 0.4945, 0.3488, 0.8459], ["O", 0.4176, 0.8043, 0.5518], ["La", 0.3427, 0.8601, 0.7616], ["O", 0.8736, 0.8509, 0.9835], ["O", 0.3137, 0.0159, 0.668], ["O", 0.7016, 0.6341, 0.8033], ["O", 0.6788, 0.3471, 0.6187], ["La", 0.5731, 0.8492, 0.8942], ["Zr", 0.7756, 0.2731, 0.8143], ["O", 0.98, 0.9362, 0.6965], ["O", 0.6789, 0.8337, 0.5636], ["O", 0.0997, 0.1742, 0.6974], ["O", 0.1214, 0.1743, 0.564], ["O", 0.3094, 0.7544, 0.7046], ["O", 0.5009, 0.9689, 0.7253], ["Zr", 0.6572, 0.9526, 0.6082], ["La", 0.8768, 0.0897, 0.7409], ["O", 0.3729, 0.4011, 0.8881], ["O", 0.5306, 0.6246, 0.5931], ["Zr", 0.5246, 0.6528, 0.8006], ["Zr", 0.0295, 0.3159, 0.6674], ["O", 0.0331, 0.568, 0.4848], ["O", 0.7156, 0.9609, 0.9385], ["O", 0.25, 0.7092, 0.4881], ["La", 0.2141, 0.5053, 0.4971], ["O", 0.8403, 0.4366, 0.8252], ["O", 0.6117, 0.1247, 0.4444], ["O", 0.5358, 0.6101, 0.6732], ["O", 0.9394, 0.761, 0.5428], ["O", 0.1642, 0.4739, 0.7878], ["O", 0.4003, 0.7197, 0.9008], ["O", 0.1852, 0.4991, 0.9574], ["O", 0.3598, 0.0203, 0.8076], ["O", 0.0831, 0.3962, 0.7184], ["O", 0.2344, 0.1904, 0.8906], ["O", 0.7268, 0.9451, 0.7427], ["Zr", 0.0724, 0.5834, 0.9206], ["La", 0.7938, 0.6827, 0.9499], ["Zr", 0.8198, 0.8746, 0.5301], ["O", 0.6041, 0.4077, 0.6929], ["Zr", 0.0472, 0.8285, 0.7419], ["O", 0.1832, 0.9424, 0.9545], ["O", 0.8433, 0.9619, 0.5882], ["O", 0.018, 0.6869, 0.9628], ["O", 0.84, 0.4753, 0.4789], ["La", 0.7502, 0.3131, 0.928], ["O", 0.5707, 0.9712, 0.492], ["O", 0.3853, 0.3622, 0.7964], ["O", 0.1517, 0.7726, 0.7849], ["O", 0.6049, 0.3018, 0.7955], ["O", 0.3567, 0.3649, 0.9734], ["O", 0.219, 0.7678, 0.605], ["O", 0.1594, 0.704, 0.8898], ["Zr", 0.2859, 0.8377, 0.9153], ["Zr", 0.3231, 0.395, 0.6539], ["O", 0.2465, 0.9398, 0.5301], ["O", 0.795, 0.0499, 0.521], ["O", 0.8869, 0.1409, 0.934], ["O", 0.054, 0.001, 0.6275], ["O", 0.5408, 0.8124, 0.8204], ["O", 0.5786, 0.4993, 0.4899], ["O", 0.3909, 0.1907, 0.739], ["La", 0.752, 0.8315, 0.8007], ["O", 0.5522, 0.8728, 0.6456], ["La", 0.9616, 0.4662, 0.7685], ["O", 0.7458, 0.1198, 0.79], ["O", 0.9057, 0.567, 0.9033], ["O", 0.2006, 0.2671, 0.4878], ["Zr", 0.3391, 0.0705, 0.8632], ["O", 0.6322, 0.4073, 0.8772], ["O", 0.4089, 0.9591, 0.9007], ["O", 0.6978, 0.5073, 0.9597], ["O", 0.3899, 0.2338, 0.6536], ["O", 0.7597, 0.5502, 0.6375], ["O", 0.3715, 0.1243, 0.5338], ["O", 0.3617, 0.4079, 0.4584], ["O", 0.5874, 0.7278, 0.9568], ["O", 0.9165, 0.2666, 0.7788], ["O", 0.2226, 0.5934, 0.5549], ["La", 0.2748, 0.5462, 0.8396], ["Zr", 0.9238, 0.8986, 0.6391], ["Zr", 0.8834, 0.6179, 0.6786], ["Zr", 0.7972, 0.5834, 0.8519], ["O", 0.1733, 0.9433, 0.7316], ["Zr", 0.1945, 0.1183, 0.5185], ["Zr", 0.6539, 0.1242, 0.505], ["O", 0.9481, 0.9026, 0.7816], ["O", 0.1426, 0.4499, 0.885], ["O", 0.5435, 0.5121, 0.7593], ["O", 0.3669, 0.8424, 0.9755], ["Zr", 0.251, 0.7739, 0.5463], ["La", 0.0538, 0.8338, 0.8432], ["O", 0.3868, 0.9076, 0.465], ["Zr", 0.4476, 0.1045, 0.6881], ["Zr", 0.5898, 0.5079, 0.629], ["O", 0.5861, 0.262, 0.9538], ["O", 0.2049, 0.9443, 0.8734], ["Zr", 0.8955, 0.6042, 0.5227], ["O", 0.3559, 0.6597, 0.7845], ["O", 0.8393, 0.2317, 0.6918], ["O", 0.7459, 0.5341, 0.5507], ["Zr", 0.685, 0.2582, 0.6723], ["O", 0.7608, 0.9364, 0.6592], ["O", 0.4737, 0.1783, 0.852], ["O", 0.4449, 0.4147, 0.6127], ["La", 0.2222, 0.2936, 0.7579], ["Zr", 0.5003, 0.3483, 0.7443], ["O", 0.5987, 0.2688, 0.533], ["La", 0.5271, 0.5519, 0.9174], ["O", 0.5951, 0.1212, 0.6449], ["Zr", 0.6468, 0.5839, 0.7188], ["La", 0.2349, 0.5914, 0.7289], ["O", 0.8779, 0.3755, 0.982], ["O", 0.9554, 0.9756, 0.8794]]}, "definitions": "The barrier for holes is the channel's valence edge less the insulator's, and that for electrons is the insulator's conduction edge less the channel's. By our own rule, the glass's valence edge passes over one filled level for every 20 anions, which in oxides usually puts it 0.2 to 0.7 eV under the highest, and with nitrogen can put it further. Its conduction edge passes over up to as many empty levels that are spread over fewer than ten atoms.", "run_times": ["r²SCAN and HSE06 on the channel's crystal in our DFT code (8 atoms): 91 s on 16 vCPUs (AMD EPYC).", "melt, quench and vibrations of the glass with PET-MAD, 6 runs (98 atoms): 708 to 824 s each on 4 vCPUs (Intel Xeon).", "r²SCAN relaxation of the glass in our DFT code, 6 runs (98 atoms): 171 to 575 s each on 16 vCPUs (AMD EPYC, Intel Xeon).", "levels of the glass in our DFT code, once with HSE06 and twice with dielectric-dependent PBE0, 6 runs (98 atoms): 228 to 655 s each on 16 vCPUs (AMD EPYC, Intel Xeon).", "melt and quench of the insulator on the channel with PET-MAD, 10 runs (240 atoms): 626 to 1,362 s each on 16 vCPUs (AMD EPYC, Intel Xeon).", "r²SCAN relaxation of the stack in our DFT code, 10 runs (240 atoms): 309 to 673 s each on 16 vCPUs (AMD EPYC, Intel Xeon)."]}